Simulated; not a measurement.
{"series": "added O (1/8 for each (1×1) cell), on bare fcc (110) faces of the class: metal", "what_changes": "the material, and with it the slab's cell and thickness", "about": "These values are gathered from the members' own records, and the series may have further members that aren't given here. A pair of members is compared in the methods that have both. The methods disagree on it if two put it in opposite orders, each by more than any stated margin, and it's otherwise too close to tell if one is within that margin. Signs are counted likewise. A percentage is null where the mean size is within the margin. Agreement between methods doesn't show that they're right.", "quantities": [{"quantity": "the mean energy of 1/2 O₂(g) → O(surface), in eV", "methods_and_checks": ["r²SCAN+rVV10, on the lowest structures that a search on learned potentials and DFT's relaxations found. A mean or a change counts from the starting surface. RPBE and rev-vdW-DF2 are single points on the r²SCAN+rVV10 structures and lattice, and of those only rev-vdW-DF2 has dispersion. The cell keeps the untreated lattice, so a modified layer can be strained. Energies have no zero-point, thermal or spin–orbit terms, and none is a barrier. Against measurements, r²SCAN+rVV10 overbound atoms on metals by a mean 12% of their bonds (28% for halogens), where RPBE erred by 5%, and its shifts of levels were off by 38%. Both missed our marks."], "members": [{"member": "bare Al(110), at 1.1 per nm²", "note": "The added atoms lie on the surface, and break none of its back bonds.", "r²SCAN+rVV10": -4.25, "RPBE": -3.58, "rev-vdW-DF2": -4.09}, {"member": "bare Cu(110), at 1.4 per nm²", "note": "The added atoms lie on the surface, and break none of its back bonds.", "r²SCAN+rVV10": -1.85, "RPBE": -1.16, "rev-vdW-DF2": -1.65}], "agreement": {"margin": 0.03, "all methods": {"on_each_member's_sign": {"agree": 2, "disagree": 0}, "on_each_pair's_order": {"agree": 1, "disagree": 0}}, "RPBE against r²SCAN+rVV10": {"on_each_member's_sign": {"agree": 2, "disagree": 0}, "on_each_pair's_order": {"agree": 1, "disagree": 0}, "mean_difference": 0.68, "mean_absolute_difference_as_percent_of_the_mean_size": 22.3, "mean_absolute_difference_in_changes_between_members_as_percent_of_their_mean_size": 0.8}, "rev-vdW-DF2 against r²SCAN+rVV10": {"on_each_member's_sign": {"agree": 2, "disagree": 0}, "on_each_pair's_order": {"agree": 1, "disagree": 0}, "mean_difference": 0.18, "mean_absolute_difference_as_percent_of_the_mean_size": 5.9, "mean_absolute_difference_in_changes_between_members_as_percent_of_their_mean_size": 1.7}}}, {"quantity": "the change of the work function, in eV", "methods_and_checks": ["r²SCAN+rVV10, on the lowest structures that a search on learned potentials and DFT's relaxations found. A mean or a change counts from the starting surface. RPBE and rev-vdW-DF2 are single points on the r²SCAN+rVV10 structures and lattice, and of those only rev-vdW-DF2 has dispersion. The cell keeps the untreated lattice, so a modified layer can be strained. Energies have no zero-point, thermal or spin–orbit terms, and none is a barrier. Against measurements, r²SCAN+rVV10 overbound atoms on metals by a mean 12% of their bonds (28% for halogens), where RPBE erred by 5%, and its shifts of levels were off by 38%. Both missed our marks."], "members": [{"member": "bare Al(110), at 1.1 per nm²", "r²SCAN+rVV10": -0.06, "RPBE": -0.06, "rev-vdW-DF2": -0.05}, {"member": "bare Cu(110), at 1.4 per nm²", "r²SCAN+rVV10": 0.21, "RPBE": 0.2, "rev-vdW-DF2": 0.21}], "agreement": {"margin": 0.03, "all methods": {"on_each_member's_sign": {"agree": 2, "disagree": 0}, "on_each_pair's_order": {"agree": 1, "disagree": 0}}, "RPBE against r²SCAN+rVV10": {"on_each_member's_sign": {"agree": 2, "disagree": 0}, "on_each_pair's_order": {"agree": 1, "disagree": 0}, "mean_difference": -0.005, "mean_absolute_difference_as_percent_of_the_mean_size": 3.7, "mean_absolute_difference_in_changes_between_members_as_percent_of_their_mean_size": 3.7}, "rev-vdW-DF2 against r²SCAN+rVV10": {"on_each_member's_sign": {"agree": 2, "disagree": 0}, "on_each_pair's_order": {"agree": 1, "disagree": 0}, "mean_difference": 0.005, "mean_absolute_difference_as_percent_of_the_mean_size": 3.7, "mean_absolute_difference_in_changes_between_members_as_percent_of_their_mean_size": 3.7}}}]}